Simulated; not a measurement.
{"formula": "Ba2In5P5", "space_group": "Pnma", "property": "spin–orbit splittings at the band edges", "method": {"name": "r²SCAN with spin–orbit coupling", "program": "dft", "known_error": "In our tests on 11 semiconductors with no atom heavier than tellurium, r²SCAN's split-off energies were typically 5% under the measured ones (in Carrier and Wei, arXiv:cond-mat/0403409), while its gaps are usually too narrow, and its spin splittings have had only one test against measurement (Sakano et al., arXiv:1205.3005)."}, "notes": ["The bands, and so the gap, were made self-consistent with spin–orbit coupling, with no atom moved.", "The crystal has an inversion, which with time reversal keeps every level twofold, so no band's spins are split."], "caution": "The crystal's structure or ground state is in some doubt; see the notes after the results.", "structure": {"cell": {"a": 17.316, "b": 4.17, "c": 17.519}, "sites": [["Ba", "4c", 0.0196, 0.25, 0.1216], ["Ba", "4c", 0.0415, 0.25, 0.63], ["In", "4c", 0.1576, 0.25, 0.3102], ["In", "4c", 0.1717, 0.25, 0.9412], ["In", "4c", 0.2897, 0.25, 0.6258], ["In", "4c", 0.3134, 0.25, 0.2767], ["In", "4c", 0.3298, 0.25, 0.9725], ["P", "4c", 0.084, 0.25, 0.4412], ["P", "4c", 0.1046, 0.25, 0.8088], ["P", "4c", 0.3025, 0.25, 0.1249], ["P", "4c", 0.3849, 0.25, 0.5116], ["P", "4c", 0.3917, 0.25, 0.7353]], "relaxed_in": "r²SCAN+rVV10", "starting_structure": "a measured one from the Crystallography Open Database"}, "values": {"r²SCAN_gap_without_the_coupling_eV": 0.63, "r²SCAN_gap_with_the_coupling_eV": 0.63, "valence_top_at": "Γ", "conduction_bottom_at": "Γ", "valence_spin_splitting_meV": 0, "valence_spin_splitting_coefficient_α_eV_Å": 0, "conduction_spin_splitting_meV": 0, "conduction_spin_splitting_coefficient_α_eV_Å": 0}, "ground_state": {"method": "r²SCAN+rVV10", "program": "dft", "energy_above_hull_meV_per_atom": 0, "magnetic_order": "none"}, "notes_on_the_results": {"notes": ["Without the coupling, neither edge is a threefold level that lies clear of the other bands, so no split-off energy is given.", "The remaining notes are on the crystal's structure and ground state.", "At its size, the gap in r²SCAN+rVV10 is typically 20 to 40% too narrow, by our tests, and can be under half the real one."]}, "run_times": {"this_property": ["r²SCAN single point (48 atoms, 8 k-points): 37 s on 4 vCPUs (AMD EPYC).", "r²SCAN single point (48 atoms, 40 k-points): 25 s on 16 vCPUs (AMD EPYC).", "r²SCAN single point with band energies, 2 runs (48 atoms, 24 k-points): 30 s (bands at 5 k-points) and 77 s (bands at 68 k-points) on 16 vCPUs (AMD EPYC).", "r²SCAN+SOC single point with band energies (48 atoms, 20 k-points, with a search for the band edges over many further k-points): 1.7 min on 16 vCPUs (AMD EPYC).", "Together these used 65 vCPU-minutes."]}}